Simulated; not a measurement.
{"formula": "BaSrSiO4", "space_group": "P2_1/m", "property": "band gap under pressure", "method": {"name": "r²SCAN, from cells of slightly less and more volume with the shape and atoms relaxed, at 0 K", "program": "dft", "known_error": "In our tests of r²SCAN on nine mostly stiff crystals without moments, the gap's dE/d ln V was on average 1.0 eV from the measured one and its dE/dP 7 meV per GPa, though a soft crystal's error per GPa can be many times that."}, "notes": ["The remaining notes are on the crystal's structure and ground state.", "The gap in r²SCAN is typically 20 to 30% too narrow, by our tests."], "caution": "The crystal's structure or ground state is in some doubt; see the notes after the results.", "values": {"gap_slope_with_pressure_meV_per_GPa": 164, "gap_slope_with_log_volume_eV": -8.28, "least_direct_gap_slope_with_log_volume_eV": -8.71, "hydrostatic_bulk_modulus_GPa": 50.6}, "structure": {"cell": {"a": 5.589, "b": 5.797, "c": 7.3, "beta": 109.53}, "sites": [["Ba", "2e", 0.1864, 0.25, 0.4212], ["Sr", "2e", 0.3058, 0.25, 0.974], ["Si", "2e", 0.7273, 0.25, 0.8012], ["O", "2e", 0.8802, 0.25, 0.0357], ["O", "2e", 0.9228, 0.25, 0.6768], ["O", "4f", 0.4606, 0.5249, 0.2514]], "relaxed_in": "r²SCAN", "starting_structure": "a calculated one, made by putting other elements into a structure from the Materials Project or the Crystallography Open Database and relaxing it with the learned potential PET-OMat"}, "ground_state": {"method": "r²SCAN", "program": "dft", "energy_above_hull_meV_per_atom": 67, "band_gap_eV": 5.38, "magnetic_order": "none"}, "notes_on_the_results": {"notes": ["With 2% less and more volume (steps of 0.02 in ln V), and the shape and atoms relaxed, the pressure changes by +0.99 and −1.03 GPa, which is a bulk modulus of 50.6 GPa. Each 1% of volume changes a by 0.65%, b by 0.35% and c by −0.11%, and the angles too.", "The r²SCAN gap changes by +164 meV when squeezed and by −167 meV when stretched, so dE/d ln V is −8.28 eV and dE/dP is 163.7 meV per GPa.", "The least direct gap changes by +179 meV when squeezed and by −169 meV when stretched, so its dE/d ln V is −8.71 eV and its dE/dP is 172.3 meV per GPa.", "The remaining notes are on the crystal's structure and ground state.", "The crystal lies 67 meV per atom above another structure of this formula, one built by analogy with a form of SrPbSiO₄, in space group P2_12_12_1."]}, "run_times": {"this_property": ["r²SCAN relaxation in a fixed cell, 9 runs (14 atoms, 160 k-points): from 8 s (4 steps) to 26 s (5 steps) on 16 vCPUs, summing to 2.6 min.", "r²SCAN single point with band energies, 3 runs (14 atoms, 48 k-points): from 7 s to 13 s (both of those: bands at 69 k-points) on 16 vCPUs (Intel Xeon), summing to 30 s.", "Together these used 50 vCPU-minutes."]}}